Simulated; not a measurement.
{"formula": "CsCuBr3", "space_group": "C222_1", "property": "refractive index and optical absorption", "method": {"name": "r²SCAN+rVV10 by independent particles, moved to HSE06's gap, without excitons, local fields, phonons or spin–orbit coupling", "program": "dft", "known_error": "We have no test on magnets, and in our tests on 54 other crystals with direct gaps over 1.2 eV, it missed the refractive index measured below the gap by 3% on average."}, "notes": ["The onsets share the error of HSE06's gap. In our tests on 44 magnetic insulators of 3d metals, HSE06 missed the measured gap, mostly an edge of absorption, by 0.7 eV on average, and was usually too wide.", "The remaining notes are on the crystal's structure and ground state.", "Without a U, the gap in r²SCAN+rVV10 of a compound with moments on an open d shell can be several times too narrow.", "r²SCAN+rVV10 can choose the wrong magnetic order, or give one to a crystal that really has none."], "caution": "Some of these results are doubtful; see the notes after them.", "structure": {"cell": {"a": 7.546, "b": 12.673, "c": 12.462}, "sites": [["Cs", "4a", -0.0185, 0, 0], ["Cs", "4b", 0, 0.3239, 0.25], ["Cu", "8c", -0.01, 0.343, 0.8772], ["Br", "4a", 0.4899, 0, 0], ["Br", "4b", 0, 0.8097, 0.25], ["Br", "8c", 0.2442, 0.4247, 0.7261], ["Br", "8c", 0.291, 0.2387, 0.4881]], "relaxed_in": "r²SCAN+rVV10", "starting_structure": "a measured one from the Crystallography Open Database"}, "values": {"refractive_index_at_long_wavelengths": 2.38, "electronic_permittivity": 5.64, "refractive_index_at_589_nm": 3.3, "refractive_index_at_589_nm_by_polarisation": {"along a": 3.14, "along b": 3.48, "along c": 3.51}, "birefringence_at_long_wavelengths": 0.408, "birefringence_at_589_nm": 0.379, "abbe_number": null, "onset_of_direct_absorption_at_1_per_μm_eV": 1.84, "onset_above_band_gap_eV": 0.03, "onset_of_direct_absorption_at_10_per_μm_eV": 1.93, "direct_absorption_at_589_nm_per_μm": 38, "efficiency_of_an_ideal_solar_cell_0.5_μm_thick_by_direct_absorption_percent": 26.1}, "ground_state": {"method": "r²SCAN+rVV10", "program": "dft", "energy_above_hull_meV_per_atom": 0, "magnetic_order": "antiferromagnetic"}, "notes_on_the_results": {"notes": ["Every transition is moved up by 1.18 eV, which makes the least direct gap 1.80 eV, as in HSE06. That is also its band gap.", "The transition across r²SCAN+rVV10's least direct gap is weak: its Kane energy 2|p|²/m is 0.04 eV, as a mean over polarisations (0.13 along a, 0.00 along b and 0.00 along c). No transition at that point up to 3.0 eV higher has a mean Kane energy of 1 eV.", "Some polarisation reaches 1 per μm at 1.81 eV, and at 1.90 eV all of them do, a spread of 0.10 eV. By axis, it is first reached at 1.81 eV along a, 1.83 eV along b and 1.90 eV along c.", "Up to 9 eV, the mean ε₂, smoothed by 0.1 eV, has peaks of 11 at 2.2 eV, 0.79 at 4.3 eV and 1.1 at 4.9 eV.", "Light of 589 nm lies above the direct gap, so the index there is the real part of a complex one, which we haven't tested and which can change fast with the wavelength. The mean index doesn't rise from 656 nm to 486, where it is 3.74 and 1.50, so it has no Abbe number.", "Sunlight (AM1.5G) offers 19.6 mA/cm² above the band gap of 1.80 eV, of which a film 500 nm thick on a mirror, with no reflection at its front, absorbs 18.9. With only the radiative loss of a perfect absorber with that gap, a film's efficiency would be 26.1%. That is as uncertain as the absorption near the edge.", "The shift exceeds the gap that it corrects, so the strength of the absorption near the edge is uncertain. Where that absorption is strong, the index is uncertain too, even at long wavelengths. In a magnet one shift for all transitions is crude, and those within an ion's own shell, which colour many such crystals, are missing.", "The remaining notes are on the crystal's structure and ground state.", "The crystal's relaxation moved far from the starting structure."]}, "run_times": {"this_property": ["HSE06 single point with band energies (40 atoms, 4 k-points, bands at 7 k-points, spin-polarised): 1.8 min on 32 vCPUs (AMD EPYC).", "r²SCAN+rVV10 single point with independent-particle optics (40 atoms, 45 k-points, 404 bands, k·p interpolation between the k-points, spin-polarised): 5.5 min on 16 vCPUs (AMD EPYC).", "r²SCAN+rVV10 single point with independent-particle optics (40 atoms, 45 k-points, 1 k-point for the optics, 62 empty bands, spin-polarised): 2.5 min on 16 vCPUs (AMD EPYC).", "Together these used 3.0 vCPU-hours."]}}